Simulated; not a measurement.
{"formula": "La6InBi", "space_group": "P4/mmm", "property": "magnetic ground state among collinear orders", "method": {"name": "r²SCAN", "program": "dft", "known_error": "On metals with no moment on V to Ni or in an f shell in our tests, it told rightly whether a magnet has a net moment or is an antiferromagnet in 4 of 7, gave moments to 7 of 18 that have no magnetic order, and made weak magnets' moments several times too large. Its competing phases and elements may have used any of our builds. Put on one zero, their energies agreed within 0.13 meV per atom in nine of ten, but about one magnetic run in fifty ended in another state."}, "notes": ["The moments are spins alone, and a site's is that within a sphere whose radius is about 0.4 of its atom's shortest bond.", "A label such as La1 counts that element's sites, in the structure's order.", "The values with spin–orbit coupling rest on a further run, with no atom moved and the spins started along c. All the others leave it out."], "caution": "Some of these results are doubtful; see the notes after them.", "structure": {"cell": {"a": 5.085, "c": 10.133}, "sites": [["La", "1a", 0, 0, 0], ["La", "1b", 0, 0, 0.5], ["La", "4i", 0, 0.5, 0.2486], ["In", "1c", 0.5, 0.5, 0], ["Bi", "1d", 0.5, 0.5, 0.5]], "relaxed_in": "r²SCAN", "starting_structure": "a calculated one from the Alexandria database"}, "values": {"magnetic_order": "ferromagnetic", "kind_of_order_is_decided_in_this_method": false, "net_moment_μB_per_formula_unit": 1.25, "magnetisation_T": 0.056, "site_moments_μB": {"La1": 0.26, "La3": 0.14}, "spin_polarisation_at_fermi_level_percent": -3, "with_spin_orbit": {"sizes_of_spin_moments_μB": {"La": 0.25}, "net_spin_moment_μB_per_formula_unit": 2.33}, "without_it_on_the_same_k_points": {"sizes_of_spin_moments_μB": {"La": 0.25}, "net_spin_moment_μB_per_formula_unit": 2.31}, "list_of_orders": [{"order": "parallel spins", "energy_meV_per_magnetic_atom": 0}, {"order": "spins opposed in 1/5 of the La3–La3 pairs at 5.09 Å", "energy_meV_per_magnetic_atom": 6.7}, {"order": "no moments", "energy_meV_per_magnetic_atom": 9.5}]}, "ground_state": {"method": "r²SCAN", "program": "dft", "energy_above_hull_meV_per_atom": 44}, "notes_on_the_results": {"notes": ["By their coarse meshes of k-points, the list's energies can be several meV off.", "The polarisation is averaged over about 0.1 eV, and is negative since it favours the minority spin.", "The magnetic order is undecided, since the lowest states are too close to rank with confidence. One of them has opposed spins and no net moment, and the values are for another. DFT often gives a metal weak moments that the real one lacks, so this one's may not be real.", "This is the lowest state found from 12 collinear starts. The list's distances and energies, per magnetic atom, are from rougher runs with fewer k-points, on the structure relaxed from parallel spins. With the full k-points, and relaxed only where that promised a gain, the best other state lies 1.7 meV per magnetic atom higher. The atoms that count as magnetic here are 5/6 of the La.", "Its states at the Fermi level have no value with spin–orbit coupling, since the ground state and the further runs with it and without it don't all have the same net moment, which may or may not be the coupling's doing."]}}